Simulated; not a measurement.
{"formula": "BaCuTiS3", "space_group": "Cmcm", "property": "phonon spectrum", "method": {"name": "harmonic phonons by finite displacements in r²SCAN", "program": "The DFT code for the forces and phonopy 4.13 for the interpolation, with our own scripts for the force constants and sums", "known_error": "In our tests of r²SCAN on magnetic insulators, mostly with a U, the highest optical frequency at Γ, without any longitudinal shift, was typically 1% from the measured one and at worst 35% (17 crystals), and the entropy, which lacks the spins' part, up to 22% too low (4)."}, "notes": ["The force constants are from frozen waves at 6 distinct wavevectors, on a superlattice that is at least 7 Å across.", "The LO–TO splitting is from Born charges and ε∞ found by perturbation theory with PBEsol+U, on the crystal as relaxed in PBEsol+U, with a U of 4 eV on Ti, so the longitudinal modes and the highest frequency are less sure than the rest.", "The optical frequencies at Γ are without the shift of the longitudinal modes.", "On a superlattice under 10 Å across the displacements may be off by 5% or more, since it has few of the long waves on which they rest.", "The sums over the modes are given whether or not the crystal survives to each temperature, and leave out anharmonicity, thermal expansion and the spins' part.", "An instability between the calculated wavevectors could be missed, as could a weak one to a uniform strain.", "The Debye temperature is that of a Debye spectrum with the same mean frequency, and can lie far from the usual one, which rests on the sound waves.", "The dispersion's lines are in the reciprocal axes of the conventional cell, and run from Γ up to the wave that doubles the primitive cell. A point with * is interpolated, which is least sure for the lowest branches, and can make a real mode imaginary. At ζ = 0 the longitudinal modes have their shift for that direction. On a superlattice under 10 Å across, a low mode with * can be off by half or more, as one was in our test of HfVGe.", "Wavevectors q are in the reciprocal axes of the conventional cell. After ≡ comes the shortest equivalent one.", "The remaining notes are on the crystal's structure and ground state.", "r²SCAN can choose the wrong magnetic order, or give one to a crystal that really has none."], "caution": "The crystal's structure or ground state is in some doubt; see the notes after the results.", "structure": {"cell": {"a": 3.868, "b": 13.357, "c": 9.533}, "sites": [["Ba", "4c", 0, 0.251, 0.25], ["Cu", "4c", 0, 0.5306, 0.25], ["Ti", "4a", 0, 0, 0], ["S", "4c", 0, 0.9366, 0.25], ["S", "8f", 0, 0.3767, 0.5497]], "relaxed_in": "r²SCAN", "starting_structure": "a calculated one from the Alexandria database"}, "values": {"has_imaginary_modes": false, "highest_frequency_cm-1": 328, "optical_frequencies_at_gamma_cm-1": [67, 73, 77, 88, 96, 98, 105, 106, 116, 118, 124, 124, 137, 144, 203, 204, 209, 212, 213, 214, 230, 235, 251, 252, 268, 285, 286, 290, 291, 305, 309, 320, 322], "highest_longitudinal_frequency_at_gamma_cm-1": 324, "frequencies_at_zone_boundary_cm-1": {"q = (0, 0, 1/2)": [43, 43, 48, 48, 74, 74, 97, 97, 105, 105, 105, 105, 119, 119, 143, 143, 165, 165, 204, 204, 213, 213, 236, 236, 256, 256, 265, 265, 288, 288, 308, 308, 312, 312, 322, 322], "q = (1, 0, 0) ≡ (0, 1, 0)": [51, 62, 67, 70, 74, 75, 78, 91, 101, 103, 105, 108, 115, 117, 129, 143, 144, 198, 201, 214, 215, 217, 217, 228, 246, 250, 268, 277, 285, 285, 290, 300, 306, 311, 322, 323], "q = (1/2, 1/2, 0)": [59, 63, 72, 80, 101, 107, 107, 111, 112, 113, 115, 129, 131, 134, 142, 174, 190, 202, 202, 206, 209, 213, 229, 231, 237, 237, 248, 274, 280, 281, 292, 294, 296, 298, 316, 328], "q = (1, 0, 1/2) ≡ (0, 1, 1/2)": [62, 62, 74, 74, 82, 82, 82, 82, 104, 104, 106, 106, 106, 106, 144, 144, 171, 171, 200, 200, 217, 217, 235, 235, 259, 259, 265, 265, 288, 288, 300, 300, 313, 313, 318, 318], "q = (1/2, 1/2, 1/2)": [62, 62, 76, 76, 104, 104, 108, 108, 113, 113, 129, 129, 136, 136, 168, 168, 186, 186, 205, 205, 210, 210, 220, 220, 238, 238, 270, 270, 284, 284, 288, 288, 296, 296, 323, 323]}, "dispersion_cm-1": {"(ζ, 0, 0)": {"ζ = 0": [0, 0, 0, 67, 73, 77, 89, 98, 99, 105, 106, 116, 118, 124, 124, 137, 144, 203, 204, 209, 212, 214, 230, 235, 251, 252, 268, 279, 285, 286, 291, 305, 306, 309, 320, 322], "ζ = 1/2*": [60, 61, 75, 78, 99, 105, 107, 111, 112, 112, 119, 129, 131, 134, 142, 174, 192, 201, 201, 206, 209, 213, 230, 232, 235, 236, 249, 274, 281, 281, 292, 293, 296, 298, 316, 328], "ζ = 1": [51, 62, 67, 70, 74, 75, 78, 91, 101, 103, 105, 108, 115, 117, 129, 143, 144, 198, 201, 214, 215, 217, 217, 228, 246, 250, 268, 277, 285, 285, 290, 300, 306, 311, 322, 323]}, "(0, ζ, 0)": {"ζ = 0": [0, 0, 0, 67, 73, 77, 89, 96, 98, 105, 106, 116, 118, 124, 137, 139, 158, 203, 204, 209, 212, 213, 214, 230, 235, 252, 268, 276, 285, 290, 291, 300, 305, 309, 320, 324], "ζ = 1/2*": [30, 40, 59, 70, 74, 75, 78, 92, 94, 105, 107, 112, 115, 128, 136, 141, 149, 200, 202, 212, 214, 215, 216, 228, 241, 251, 268, 277, 285, 288, 290, 300, 306, 309, 321, 323], "ζ = 1": [51, 62, 67, 70, 74, 75, 78, 91, 101, 103, 105, 108, 115, 117, 129, 143, 144, 198, 201, 214, 215, 217, 217, 228, 246, 250, 268, 277, 285, 285, 290, 300, 306, 311, 322, 323]}, "(0, 0, ζ)": {"ζ = 0": [0, 0, 0, 67, 73, 78, 89, 96, 98, 105, 106, 116, 118, 124, 128, 144, 147, 203, 204, 209, 212, 213, 230, 234, 251, 252, 268, 285, 286, 290, 291, 301, 309, 314, 320, 322], "ζ = 1/4*": [22, 26, 45, 62, 63, 85, 90, 97, 98, 105, 105, 113, 118, 123, 134, 144, 149, 194, 203, 204, 213, 213, 233, 235, 252, 255, 265, 275, 286, 290, 301, 305, 310, 315, 319, 323], "ζ = 1/2": [43, 43, 48, 48, 74, 74, 97, 97, 105, 105, 105, 105, 119, 119, 143, 143, 165, 165, 204, 204, 213, 213, 236, 236, 256, 256, 265, 265, 288, 288, 308, 308, 312, 312, 322, 322]}}, "density_of_states": {"bin_width_cm-1": 20, "percent_of_modes": [0, 0, 3, 9, 7, 14, 7, 5, 2, 2, 12, 7, 5, 5, 11, 8, 2]}, "mean_frequency_cm-1": 187, "mean_frequency_by_element_cm-1": {"Ba": 88, "Cu": 134, "Ti": 175, "S": 241}, "debye_temperature_of_the_mean_frequency_K": 358, "widest_gap_cm-1": 0, "zero_point_energy_meV_per_atom": 34.7, "vibrational_free_energy_meV_per_atom": {"50 K": 34, "100 K": 31, "200 K": 13, "298 K": -14, "600 K": -142, "1000 K": -371}, "vibrational_entropy_J_per_K_mol_atoms": {"50 K": 3.1, "100 K": 10.2, "200 K": 22.8, "298 K": 31.6, "600 K": 48.3, "1000 K": 60.9}, "isochoric_heat_capacity_J_per_K_mol_atoms": {"50 K": 6.5, "100 K": 14.4, "200 K": 21.1, "298 K": 23.1, "600 K": 24.4, "1000 K": 24.8}, "isochoric_specific_heat_at_298_K_J_per_g_K": 0.401, "mean_on_site_force_constant_N_per_m": {"Ba": 72, "Cu": 83, "Ti": 95, "S": 118}, "rms_displacement_along_one_axis_at_298_K_Å": {"Ba": 0.097, "Cu": 0.101, "Ti": 0.09, "S": 0.085}, "rms_displacement_along_one_axis_at_0_K_Å": {"Ba": 0.04, "Cu": 0.048, "Ti": 0.048, "S": 0.05}, "rms_displacement_by_axis_at_298_K_Å": {"Ba": {"a": 0.082, "b": 0.095, "c": 0.113}, "Cu": {"a": 0.106, "b": 0.1, "c": 0.098}, "Ti": {"a": 0.089, "b": 0.092, "c": 0.088}, "S": {"a": 0.085, "b": 0.087, "c": 0.081}}}, "ground_state": {"method": "r²SCAN", "program": "dft", "energy_above_hull_meV_per_atom": 44, "magnetic_order": "ferromagnetic", "kind_of_order_is_decided_in_this_method": false}, "notes_on_the_results": {"notes": ["The zone's boundary is listed only where a wave doubles the cell. The softest mode there has 48% of its kinetic energy on Ba, 24% on S, 18% on Cu and 10% on Ti, and moves the atoms mostly along b. Ba moves furthest.", "The spectrum has no gap wider than 6 cm⁻¹.", "The forces are those of its calculated ferromagnetic order at 0 K.", "The remaining notes are on the crystal's structure and ground state.", "The magnetic order is undecided, since the lowest states are too close to rank with confidence.", "Without a U, the gap in r²SCAN of a compound with moments on an open d shell can be several times too narrow."]}, "run_times": {"this_property": ["r²SCAN single point, 55 runs (spin-polarised): from 36 s (12 atoms, 256 k-points) to 2.0 min (24 atoms, 128 k-points) on 16 vCPUs (AMD EPYC), summing to 77 min.", "PBEsol+U single point, 5 runs (12 atoms, spin-polarised): from 9 s (24 k-points, light settings) to 33 s (160 k-points) on 4 vCPUs (AMD EPYC), summing to 79 s.", "PBEsol+U search for the lowest filling of the orbitals, 2 runs (12 atoms, 12 k-points, spin-polarised, light settings): 8 to 48 s each on 4 vCPUs (AMD EPYC).", "PBEsol+U relaxation (12 atoms, 48 k-points, spin-polarised, 6 steps): 34 s on 4 vCPUs (AMD EPYC).", "PBEsol+U single point with band energies (12 atoms, 160 k-points, bands at 83 k-points, spin-polarised): 19 s on 16 vCPUs (AMD EPYC).", "PBEsol+U single point with band energies, 2 runs (12 atoms, 160 k-points, spin-polarised): 31 s (bands at 10 k-points) and 35 s (bands at 29 k-points) on 4 vCPUs (AMD EPYC).", "PBEsol+U DFPT permittivity and Born charges with their ground state (12 atoms, 120 k-points, further k-points of its own for the field's response, spin-polarised): 1.7 min on 16 vCPUs (AMD EPYC).", "phonopy, phonon spectrum and thermal properties from given force constants (12 atoms): 3 s on 4 vCPUs (AMD EPYC).", "phonopy, phonon density of states from given force constants (12 atoms): 2 s on 4 vCPUs (AMD EPYC).", "phonopy, phonon dispersion from given force constants (12 atoms): 2 s on 4 vCPUs (AMD EPYC).", "Together these used 21 vCPU-hours."]}}